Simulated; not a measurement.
{"formula": "Sr2Co2O5", "space_group": "Cc", "property": "the elastic constants, and the bulk, shear and Young's moduli, in a hybrid", "method": {"name": "small strains in a hybrid, starting from the crystal as relaxed in r²SCANh", "program": "dft", "run_in": "r²SCANh", "as_run": ["The DFT code strained the relaxed crystal in r²SCANh. Its stresses aren't corrected for its coarse k-mesh, since we make no such correction for a magnetic insulator."], "in_general": "The crystal is strained slightly along each independent direction, in the hybrid that relaxed it and its own magnetic order. Each cell's atoms are relaxed on a coarse k-mesh, and r²SCAN's change of stress on a fine one corrects for that, except in a magnetic or correlated insulator, or where a strain nearly closes r²SCAN's gap. The moduli are Hill's means at 0 K. The DFT code relaxes the crystal and each strained cell's atoms, and gives the stresses. Our own scripts combine them and fit the constants."}, "notes": ["The DFT code strained the relaxed crystal in r²SCANh. Its stresses aren't corrected for its coarse k-mesh, since we make no such correction for a magnetic insulator."], "values": {"bulk_modulus_in_GPa": 113, "shear_modulus_in_GPa": 53, "Young's_modulus_in_GPa": 137}, "structure": {"cell": {"a": 16.574, "b": 5.577, "c": 5.449, "beta": 108.98}, "sites": [["Sr", "4a", 0, 0.2384, 0], ["Sr", "4a", 0.2224, 0.2601, 0.2212], ["Co", "4a", 0.1155, 0.2513, 0.6185], ["Co", "4a", 0.3605, 0.1901, 0.829], ["O", "4a", 0.1051, 0.4823, 0.3701], ["O", "4a", 0.1178, 0.0137, 0.8536], ["O", "4a", 0.2506, 0.291, 0.7632], ["O", "4a", 0.3604, 0.1133, 0.4889], ["O", "4a", 0.4672, 0.2963, 0.9839]], "relaxed_in": "r²SCANh", "starting_structure": "a measured one from the Crystallography Open Database"}, "notes_on_the_results": {"notes": ["Elastic constants in GPa (atoms relaxed under strains of about 1%, x along a and y in the plane of a and b): C₁₁ = 167, C₁₂ = 91.6, C₁₃ = 75.6, C₂₂ = 176, C₂₃ = 70.1, C₃₃ = 201, C₄₄ = 54.2, C₅₅ = 53.0, C₆₆ = 61.9, C₁₅ = −17.0, C₂₅ = 7.1, C₃₅ = −1.4, C₄₆ = 3.7.", "A polycrystal, by Hill's mean: bulk modulus 113 GPa, shear modulus 52.6 GPa, Young's modulus 137 GPa, Poisson's ratio 0.30."]}, "run_times": {"this_calculation": ["r²SCANh relaxation in a fixed cell for the elastic constants, 9 runs (18 atoms, 32 k-points, spin-polarised): from 96 s to 3.6 min (both of those: 6 steps) on 16 vCPUs, summing to 22 min."]}}